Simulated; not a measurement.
{"formula": "VFeRuGe", "space_group": "F-43m", "property": "altermagnetism and spin splitting", "method": {"name": "r²SCAN", "program": "dft", "known_error": "Its classing of a given order agreed with a second analysis for all 137 antiferromagnets in our tests, so it is as sure as the calculated order and structure."}, "notes": ["The remaining notes are on the crystal's structure and ground state.", "r²SCAN puts the magnetic metals Cr, Fe and Co too low in energy beside many of their compounds, so one that has been made can seem unstable, most of all where that element is among its competing phases.", "r²SCAN can give a metal moments that are too large, or that the real one lacks, and can choose the wrong order."], "caution": "The crystal's structure or ground state is in some doubt; see the notes after the results.", "structure": {"cell": {"a": 5.903}, "sites": [["V", "4a", 0, 0, 0], ["Fe", "4c", 0.25, 0.25, 0.25], ["Ru", "4d", 0.75, 0.75, 0.75], ["Ge", "4b", 0.5, 0.5, 0.5]], "relaxed_in": "r²SCAN", "starting_structure": "a calculated one from the Open Quantum Materials Database"}, "values": {"is_altermagnet": false, "largest_spin_moment_within_a_sphere_μB": 2.24}, "ground_state": {"method": "r²SCAN", "program": "dft", "energy_above_hull_meV_per_atom": 70, "magnetic_order": "antiferromagnetic"}, "notes_on_the_results": {"notes": ["In the calculated order, spins are opposed in 2/3 of the Fe–Fe pairs at 4.17 Å and in none at 5.90 Å. The real crystal's pattern can be another.", "It isn't an altermagnet, since a translation takes one spin's atoms to the other's, which makes the two spins' bands the same at every k-point. None of the orders that were searched is one.", "The remaining notes are on the crystal's structure and ground state.", "In its magnetic order, a distortion strains the crystal by up to 3.0%, which is averaged out in the structure that is given."]}}